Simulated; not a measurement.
{"subject": "Segregation of W in place of Al to the Σ5 (310)[001] symmetric tilt boundary of RhAl (CsCl type)", "series": ["Guests in place of Al at the Σ5 (310)[001] symmetric tilt boundary of RhAl (CsCl type), in which the guest changes", "W in place of Al at the grain boundaries of RhAl (CsCl type), in which the boundary changes"], "method": "Plane-wave PAW r²SCAN, at a cutoff of 450 eV, with no spin–orbit coupling, zero-point energy or entropy. The periodic cell has 156 sites and one guest for every 0.84 nm² of the boundary, 8.9 Å from its images. Its size is fixed, and its second boundary, whose atoms are held, is 12.7 Å away. The learned potential PET-MAD proposed forms at the boundary from 33 starts. r²SCAN relaxed 4 of those forms, mostly the likeliest to be lowest. The perfect crystal, in a cell of 128 sites, was searched likewise. Throughout, the perfect crystal included, the guest replaces one Al atom. It may prefer another sort of site, which isn't compared here. A guest beside a vacancy wasn't tried, and a large one may lie lower there. Relaxations ran to 0.015 eV/Å, looser than the program's default, on 5 k-points with a Gaussian smearing of 0.25 eV. Each energy is a single point on 27 k-points, at a smearing of 0.15 eV, with a search for lower electronic states, extrapolated to no smearing. In those the program solves a few k-points and interpolates to the rest, which isn't its default, and the search's trials take a coarser mesh. The other cells' meshes are about as dense. The other methods are such single points on r²SCAN's lowest structures, scaled to their own volume of RhAl: PBEsol (360 eV, lengths × 0.9977) and RPBE (360 eV, lengths × 1.0142). Neighbours are an element's atoms up to 1.25 times as far as its nearest. A Bader charge is left out where the program warned that the basins are ill-defined. A segregation energy is a form's energy less that of the guest's lowest form in the perfect crystal, so a negative one means that the boundary binds it. Whether the guest would dissolve or precipitate isn't tested.", "known_errors": "In our tests on 6 cases in conducting compounds, twice the area moved the lowest segregation energy by 0.03 eV on average (3% of the mean size, and at most 0.05 eV), and the change in the work of separation by 0.02 eV on average (2% of the mean size, and at most 0.03 eV). Harder searches on other potentials found a form over 0.05 eV lower, in the bulk or at the boundary, in 1 of 20 random cases, and on the faces in 1 of 20. The wider cells were of NiAl, RuAl and TiN, the searches were in those, ZrN and TaN, and neither had a silicide or an antisite.", "lab_check": "Too few measurements could be compared to pass or fail our segregation energies in conducting compounds. Against the only one, a loosely measured free energy in NiAl, r²SCAN bound the guest too strongly, by 438% of the measured size.", "clean_boundary": {"method": "r²SCAN", "crystal": "CsCl type", "sigma": 5, "disorientation_deg": 36.87, "energy_J_m2": 1.503, "excess_volume_A": 0.47, "work_of_separation_J_m2": 3.5, "roomiest_hole_radius_A": 2.24, "roomiest_hole_radius_in_the_bulk_A": 1.67, "repeat_in_coincidence_cells": 1, "found_by": "A search of 1,000 trials on interatomic potentials, ranked by the learned PET-MAD, varied the grains' slide, the boundary's number of atoms and its repeat, at the crystal's composition. r²SCAN relaxed the lowest candidates, and this is the lowest of those that ended soundly, or the simplest that ties with it."}, "in_the_perfect_crystal": [{"form": "in place of Al", "r²SCAN": {"site_without_the_guest": {"neighbours": "8 Rh at a mean 2.58 Å and 6 Al at a mean 2.98 Å", "Voronoi_volume_A3": 13.2}, "guest_to_neighbours_A": {"Rh": [2.59, 2.59, 2.59, 2.59, 2.59, 2.59, 2.59, 2.59], "Al": [3.01, 3.01, 3.01, 3.01, 3.01, 3.01]}, "guest_Voronoi_volume_A3": 13.5, "largest_move_of_the_host_A": 0.03, "guest_Bader_charge_e": 0.99, "guest_Hirshfeld_moment_muB": 0.0}, "PBEsol": {"guest_Hirshfeld_moment_muB": 0.0}, "RPBE": {"guest_Hirshfeld_moment_muB": 0.0}}], "at_the_boundary": [{"form": "in place of Al, on the plane (the roomiest site)", "such_places_per_nm2": 3.56, "r²SCAN": {"site_without_the_guest": {"neighbours": "8 Rh at a mean 2.71 Å and 6 Al at a mean 3.10 Å", "Voronoi_volume_A3": 15.7}, "guest_to_neighbours_A": {"Rh": [2.69, 2.69, 2.69, 2.69, 2.82, 2.83, 2.83, 2.83], "Al": [2.82, 2.82, 2.97, 2.97, 3.32, 3.32]}, "guest_Voronoi_volume_A3": 15.7, "largest_move_of_the_host_A": 0.1, "guest_Hirshfeld_moment_muB": 0.0, "segregation_energy_eV": -1.47}, "PBEsol": {"guest_Hirshfeld_moment_muB": 0.0}, "RPBE": {"guest_Hirshfeld_moment_muB": 0.0}}, {"form": "in place of Al, 1.9 Å from the plane", "such_places_per_nm2": 7.13, "r²SCAN": {"site_without_the_guest": {"neighbours": "8 Rh at a mean 2.64 Å and 5 Al at a mean 3.01 Å", "Voronoi_volume_A3": 14.4}, "guest_to_neighbours_A": {"Rh": [2.46, 2.46, 2.69, 2.69, 2.69, 2.69, 2.71, 2.71], "Al": [2.95, 3.0, 3.0, 3.02, 3.21]}, "guest_Voronoi_volume_A3": 14.4, "largest_move_of_the_host_A": 0.06, "guest_Hirshfeld_moment_muB": 0.0, "segregation_energy_eV": -1.19}}, {"form": "in place of Al, 3.1 Å from the plane (the tightest site)", "such_places_per_nm2": 7.13, "r²SCAN": {"site_without_the_guest": {"neighbours": "8 Rh at a mean 2.57 Å and 6 Al at a mean 3.02 Å", "Voronoi_volume_A3": 13.2}, "guest_to_neighbours_A": {"Rh": [2.45, 2.45, 2.6, 2.6, 2.62, 2.62, 2.67, 2.67], "Al": [3.0, 3.01, 3.01, 3.03, 3.08, 3.16]}, "guest_Voronoi_volume_A3": 13.5, "largest_move_of_the_host_A": 0.08, "guest_Bader_charge_e": 1.07, "guest_Hirshfeld_moment_muB": 0.0, "segregation_energy_eV": -1.01}}, {"form": "in place of Al, 1.3 Å from the plane", "such_places_per_nm2": 7.13, "r²SCAN": {"site_without_the_guest": {"neighbours": "6 Rh at a mean 2.55 Å and 6 Al at a mean 2.90 Å", "Voronoi_volume_A3": 14.2}, "guest_to_neighbours_A": {"Al": [2.52, 2.98, 2.98, 3.0, 3.0, 3.03], "Rh": [2.54, 2.54, 2.62, 2.62, 2.64, 2.65]}, "guest_Voronoi_volume_A3": 14.8, "largest_move_of_the_host_A": 0.07, "guest_Bader_charge_e": 0.33, "guest_Hirshfeld_moment_muB": 0.0, "segregation_energy_eV": -0.73}}], "lowest_form": {"segregation_energy_eV": {"r²SCAN": -1.47, "PBEsol": -1.39, "RPBE": -1.23}, "agreement": "The methods agree on the sign. In r²SCAN, PBEsol and RPBE the boundary binds the guest. They span 0.24 eV, or 16% of the largest."}, "cohesion": {"method": "The cell is parted at a weak cut, though not the weakest, by 13 Å of vacuum, with a dipole correction, and relaxed. The change in the work of separation is the guest's energy on the faces less that in its lowest form at the boundary (Rice and Wang's measure), so a positive one strengthens it and a negative one embrittles it. This is ideal brittle parting, with no plasticity, and it matters only as far as the guest gathers there. r²SCAN relaxed 3 of the potential's forms on the faces.", "lab_check": "Too few measurements could be compared to pass or fail our changes to cohesion in conducting compounds. r²SCAN had the right sign for 0 of 2 guests that mechanical tests find to strengthen NiAl's boundaries, or for 2 of 2 with the guest left where the cut finds it. No other compound was checked.", "with_the_guest_in_its_lowest_form_on_or_just_under_either_face": {"form": "in place of Al, 2.5 Å beneath the outermost plane of a face that ends in Al", "r²SCAN": {"site_without_the_guest": {"neighbours": "8 Rh at a mean 2.56 Å and 6 Al at a mean 2.96 Å", "Voronoi_volume_A3": 12.9}, "guest_to_neighbours_A": {"Rh": [2.5, 2.5, 2.53, 2.53, 2.65, 2.65, 2.65, 2.65], "Al": [2.77, 3.01, 3.01, 3.01, 3.11, 3.11]}, "guest_Voronoi_volume_A3": 13.3, "largest_move_of_the_host_A": 0.16, "guest_Bader_charge_e": 1.11, "guest_Hirshfeld_moment_muB": 0.0, "change_in_work_function_eV": -0.08, "segregation_energy_eV": -1.43}, "PBEsol": {"guest_Hirshfeld_moment_muB": 0.0}, "RPBE": {"guest_Hirshfeld_moment_muB": 0.0}, "change_in_work_of_separation_eV_per_guest": {"r²SCAN": 0.04, "PBEsol": 0.01, "RPBE": 0.0}, "at_this_coverage": {"r²SCAN": {"J_m2": 0.01, "percent_of_the_clean_work": 0.2}}, "agreement": "In r²SCAN, PBEsol and RPBE the value is within 0.05 eV of zero."}, "with_the_guest_left_where_that_cut_finds_it": {"form": "in place of Al, 1.5 Å beneath the outermost plane of a face that ends in Rh, though open to the vacuum", "r²SCAN": {"site_without_the_guest": {"neighbours": "6 Rh at a mean 2.54 Å and 5 Al at a mean 3.00 Å"}, "guest_to_neighbours_A": {"Rh": [2.42, 2.42, 2.58, 2.58, 2.68, 2.69], "Al": [2.99, 3.0, 3.01, 3.02, 3.13]}, "largest_move_of_the_host_A": 0.14, "guest_Bader_charge_e": 0.86, "guest_Hirshfeld_moment_muB": 0.5, "change_in_work_function_eV": 0.28, "segregation_energy_eV": -0.72}, "PBEsol": {"guest_Hirshfeld_moment_muB": 0.0}, "RPBE": {"guest_Hirshfeld_moment_muB": 0.0}, "change_in_work_of_separation_eV_per_guest": {"r²SCAN": 0.75, "PBEsol": 0.68, "RPBE": 0.63}, "at_this_coverage": {"r²SCAN": {"J_m2": 0.14, "percent_of_the_clean_work": 4.1}}, "agreement": "The methods agree on the sign. In r²SCAN, PBEsol and RPBE it raises the work of this parting, which isn't the easiest. They span 0.12 eV, or 16% of the largest."}}, "structure": {"about": "The lowest form at the boundary, relaxed in r²SCAN, in Å, from the guest outwards. The boundary is normal to z.", "cell": [[8.936, 0.0, 0.0], [0.0, 9.419, 0.0], [0.0, 0.0, 25.427]], "atoms": "W 0.00 0.00 0.00; Rh 1.50 0.67 -2.13; Rh -1.50 0.67 -2.13; Rh -1.50 0.67 2.13; Rh 1.50 0.67 2.13; Al 0.00 2.54 -1.24; Rh 1.47 -2.04 -1.30; Al 0.00 2.53 1.25; Rh -1.47 -2.04 -1.30; Rh -1.47 -2.04 1.30; Rh 1.47 -2.04 1.30; Al 2.96 -0.25 0.00; Al -2.96 -0.25 0.00; Al 0.00 -1.21 -3.09; Al 0.00 -1.21 3.09; Al 2.96 2.60 -1.30; Al -2.96 2.60 1.31; Al -2.97 2.60 -1.30; Al 2.97 2.60 1.31; Al 0.00 1.62 -3.98; Al 0.00 1.62 3.98; Al 0.00 -3.99 -1.92; Al 0.00 -3.99 1.93; Al 2.98 -1.20 -3.06; Al -2.99 -1.20 -3.06; Al -2.98 -1.21 3.07; Al 2.99 -1.21 3.07; Rh 1.51 4.37 0.00; Rh -1.51 4.37 0.00; Rh 1.47 3.55 -3.05; Rh -1.48 3.55 -3.05; Rh -1.47 3.55 3.05; Rh 1.48 3.55 3.05; Rh 4.46 0.72 -2.08; Rh -4.46 0.71 2.09; Rh 4.46 -2.07 -1.29; Rh -4.47 -2.07 1.30; Rh 1.49 -0.26 -4.96; Rh -1.50 -0.26 -4.96; Rh 1.50 -0.26 4.97; Rh -1.49 -0.26 4.97; Al 2.99 1.63 -3.99; Al -3.00 1.63 -3.99; Al -2.99 1.63 3.99; Al 2.99 1.63 3.99; Rh 1.49 -3.10 -4.02; Rh -1.49 -3.10 -4.02; Rh -1.49 -3.11 4.02; Rh 1.49 -3.10 4.02; Al 2.97 -3.99 -1.93; Al -2.98 -3.99 -1.93; Al -2.97 -3.99 1.94; Al 2.98 -3.99 1.93; Rh 4.47 4.29 0.01; Al 0.00 -2.16 -5.88; Al 0.00 -2.16 5.88; Rh 4.47 3.57 -3.05; Rh -4.47 3.57 3.06; Rh 1.49 2.57 -5.86; Rh -1.49 2.57 -5.87; Rh -1.49 2.56 5.87; Rh 1.49 2.56 5.87; Al 0.00 4.47 -4.95; Al 0.00 4.47 4.95; Rh 4.47 -0.26 -4.96; Rh -4.47 -0.26 4.96; Rh 4.46 -3.10 -4.02; Rh -4.47 -3.10 4.03; Al 0.00 0.68 -6.84; Al 0.00 0.68 6.85; Al 2.98 -2.16 -5.88; Al -2.98 -2.16 -5.88; Al -2.98 -2.17 5.88; Al 2.98 -2.17 5.88; Al 2.97 4.46 -4.94; Al -2.98 4.46 -4.94; Al -2.97 4.46 4.95; Al 2.98 4.46 4.95; Al 2.98 0.68 -6.84; Al -2.98 0.68 -6.84; Al 2.98 0.68 6.85; Al -2.98 0.68 6.85; Rh 4.47 2.57 -5.87; Rh -4.47 2.57 5.87; Rh 1.49 -1.22 -7.76; Rh -1.49 -1.22 -7.76; Rh 1.49 -1.22 7.76; Rh -1.49 -1.22 7.76; Rh 1.49 -4.05 -6.85; Rh -1.49 -4.05 -6.85; Rh 1.49 -4.05 6.86; Rh -1.49 -4.05 6.86; Al 0.00 3.47 -7.77; Al 0.00 3.47 7.77; Rh 1.49 1.61 -8.69; Rh -1.49 1.61 -8.69; Rh 1.49 1.61 8.70; Rh -1.49 1.61 8.70; Al 2.98 3.47 -7.77; Al -2.98 3.47 -7.77; Al -2.98 3.47 7.77; Al 2.98 3.47 7.77; Rh 4.47 -1.22 -7.76; Rh 4.47 -1.22 7.76; Rh 4.47 -4.05 -6.85; Rh 4.47 -4.05 6.86; Al 0.00 -3.10 -8.74; Al 0.00 -3.10 8.75; Al 0.00 -0.29 -9.66; Al 0.00 -0.29 9.66; Al 2.98 -3.10 -8.74; Al -2.98 -3.10 -8.74; Al 2.98 -3.10 8.75; Al -2.98 -3.10 8.75; Rh 4.47 1.62 -8.69; Rh 4.47 1.62 8.70; Al 2.98 -0.29 -9.66; Al -2.98 -0.29 -9.66; Al 2.98 -0.29 9.66; Al -2.98 -0.29 9.66; Rh 1.49 4.37 -9.66; Rh -1.49 4.37 -9.66; Rh 1.49 4.37 9.66; Rh -1.49 4.37 9.66; Rh 1.49 -2.19 -10.63; Rh -1.49 -2.19 -10.63; Rh 1.49 -2.19 10.64; Rh -1.49 -2.19 10.64; Al 0.00 2.50 -10.77; Al 0.00 2.50 10.78; Al 2.98 2.50 -10.77; Al -2.98 2.50 -10.77; Al 2.98 2.50 10.78; Al -2.98 2.50 10.78; Rh 4.47 4.37 -9.65; Rh 4.47 4.37 9.66; Rh 1.49 0.59 -11.42; Rh -1.49 0.59 -11.42; Rh 1.49 0.59 11.42; Rh -1.49 0.59 11.42; Rh 4.47 -2.19 -10.63; Rh 4.47 -2.19 10.64; Al 0.00 -4.08 -11.41; Al 0.00 -4.08 11.41; Rh 4.47 0.59 -11.42; Rh 4.47 0.59 11.42; Al 2.98 -4.08 -11.41; Al -2.98 -4.08 -11.41; Al 2.98 -4.08 11.41; Al -2.98 -4.08 11.41; Al 0.00 -1.23 -12.71; Al 2.98 -1.23 -12.71; Al -2.98 -1.23 -12.71; Rh 1.49 3.62 -12.71; Rh -1.49 3.62 -12.71; Rh 4.47 3.62 -12.71"}, "run_times": ["relaxations with the learned potential PET-MAD, which propose the guest's sites, 3 runs (128 to 156 atoms): 48 to 99 s each on 16 vCPUs (AMD EPYC).", "r²SCAN relaxation, 8 runs (128 to 156 atoms): 104 to 593 s each on 8 vCPUs (AMD EPYC, Intel Xeon).", "r²SCAN single point, with a search for lower electronic states, in the DFT code, 7 runs (128 to 156 atoms): 32 to 101 s each on one H100.", "r²SCAN single point, with a search for lower electronic states, in the DFT code, 2 runs (128 to 156 atoms): 507 to 1,532 s each on 16 vCPUs (Intel Xeon).", "PBEsol stresses of the perfect crystal, for its lattice, in the DFT code (2 atoms): 10 s on 16 vCPUs (AMD EPYC).", "PBEsol single point, with a search for lower electronic states, in the DFT code, 5 runs (128 to 156 atoms): 18 to 41 s each on one H100.", "RPBE stresses of the perfect crystal, for its lattice, in the DFT code (2 atoms): 8 s on 16 vCPUs (AMD EPYC).", "RPBE single point, with a search for lower electronic states, in the DFT code, 4 runs (128 to 156 atoms): 20 to 48 s each on one H100.", "RPBE single point, with a search for lower electronic states, in the DFT code, 3 runs (128 to 156 atoms): 17 to 36 s each on one H200.", "PBEsol single point, with a search for lower electronic states, in the DFT code, 2 runs (156 atoms): 23 to 37 s each on one H200.", "r²SCAN relaxation (156 atoms): 18 s on one H200.", "r²SCAN relaxation, 4 runs (156 atoms): 12 to 17 s each on one H100.", "r²SCAN single point, with a search for lower electronic states, in the DFT code (156 atoms): 58 s on one H200."]}